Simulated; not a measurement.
{"formula": "CsErCdTe3", "space_group": "Cmcm", "property": "point defect", "of": {"defect": "Cs vacancy"}, "method": {"name": "HSE06 supercell at one k-point, with the atoms held where r²SCAN+rVV10 left them after a search in PBEsol, and corrected for its size", "program": "VASP 6.6.1, with our DFT code for the band gap and the permittivities, and pydefect 0.10.1 for the correction"}, "notes": ["Charges from +1 to −1 were calculated, in a supercell of 48 atoms whose images lie 10.7 Å apart. There, at one mean-value k-point, away from Γ, VASP relaxed five defect structures with PBEsol, and then, with r²SCAN+rVV10, the best at each charge that the defect held. A relaxation stops, often at its first step in the second functional, once it is predicted to gain under 4 meV more in the first or 8 meV in the second, and that gain is counted. One that runs out of steps may have up to 50 meV left. The size correction (after Kumagai and Oba) uses a static permittivity of 7.3 to 14.3 by axis.", "A shallow level's depth isn't the hybrid's own, since the model takes its mass and permittivity from the study in r²SCAN.", "The remaining notes are on the crystal's structure and ground state.", "Er is calculated as trivalent, with its 4f electrons held in the core, so their moment and levels are left out. Its PAW file is pslibrary's, regenerated with an added f projector that was set by agreement with VASP.", "The gap in r²SCAN+rVV10 is typically 20 to 30% too narrow, by our tests.", "With spin–orbit coupling a gap in r²SCAN+rVV10 is usually too narrow, so it needn't be nearer the real one than the gap without.", "The ground state's values with spin–orbit coupling are our DFT code's without it, plus the changes that VASP finds in r²SCAN, since our DFT code can't add it with our PAW files that hold 4f electrons in the core."], "caution": "Some of these results are doubtful; see the notes after them.", "structure": {"cell": {"a": 4.465, "b": 16.732, "c": 11.707}, "sites": [["Cs", "4c", 0, 0.2511, 0.25], ["Er", "4a", 0, 0, 0], ["Cd", "4c", 0, 0.5416, 0.25], ["Te", "4c", 0, 0.9362, 0.25], ["Te", "8f", 0, 0.3762, 0.5435]], "relaxed_in": "r²SCAN+rVV10", "starting_structure": "a measured one from the Crystallography Open Database"}, "values": {"host_band_gap_eV": 2.2, "stable_charges": [0, -1], "transition_levels": [{"charges": "0/-1", "above_valence_band_eV": 0.05, "below_conduction_band_eV": 2.15, "kind": "shallow acceptor"}]}, "ground_state": {"method": "r²SCAN+rVV10", "program": "our DFT code", "energy_above_hull_meV_per_atom": 0, "magnetic_order_without_4f_moments": "none"}, "notes_on_the_results": {"notes": ["VASP then ran HSE06 on two of the defect's structures and on the perfect cell, with the atoms held. Those are the states that were stable in r²SCAN or might become so, and the hybrid hasn't tested any other charge. The valence-band top is the perfect cell's highest level, moved by r²SCAN's step from its k-point to the true top, and the gap of 2.2 eV is HSE06's by our DFT code. These values leave out spin–orbit coupling, which narrows the ground state's gap by 0.26 eV. The 4f electrons of Er are held in the core, so any band edge, level or trapping that they would bring is left out.", "As the Fermi level rises through the gap, the defect's charge goes from 0 to −1. (0/−1) is shallow: no deeper state of its hole was found, and a hydrogen-like model with a calculated band mass of 0.43 free-electron masses binds it by roughly 0.046 eV. No positive state was found to be stable in the gap.", "Counting from the valence-band top, the study from r²SCAN+rVV10's energies, in the same gap, has (0/−1) shallow, about 0.046 eV from the valence-band top by a hydrogen-like model.", "At a charge of −1, its 8 nearest Te (at first 3.82 to 4.02 Å away) move by under 0.05 Å on average, its 2 nearest Cd (at first 4.16 Å away) move about 0.05 Å inwards, and its 2 nearest Cs (at first 4.46 Å away) move about 0.15 Å inwards.", "In HSE06 some of the charge is in a band at a charge of 0, so that state is left out.", "These further numbers aren't settled. A state at a charge of 0 isn't counted, since some of the charge is in a band. If it is counted, then by HSE06's own states, at 0 and −1, (0/−1) lies 0.07 eV above the valence-band top. The energy of so spread a hole depends on the cell. At its one k-point, the perfect crystal's highest filled level lies 0.16 eV below the valence-band top, and the hole gains up to 0.07 eV by exchange with itself.", "The remaining notes are on the crystal's structure and ground state.", "The ground state's band edges weren't searched for again with spin–orbit coupling, so its gap with that may be too wide."], "on_the_method": {"known_error": "This sort of defect wasn't checked systematically, but donors' levels deeper than 0.1 eV were 0.3 eV from measured ones on average, and anion vacancies' 0.5 eV."}}, "run_times": {"this_property": ["Our DFT code, r²SCAN single point, 2 runs (12 atoms): 7 s (24 k-points) and 13 s (120 k-points) on 4 vCPUs (AMD EPYC).", "Our DFT code, r²SCAN single point with band energies (12 atoms, 24 k-points, bands at 48 k-points): 9 s on 16 vCPUs (AMD EPYC).", "Our DFT code, r²SCAN single point with band energies, 2 runs (12 atoms): 7 s (24 k-points, bands at 8 k-points) and 11 s (81 k-points, bands at 4 k-points) on 4 vCPUs (AMD EPYC).", "Our DFT code, HSE06 single point with band energies (12 atoms, 24 k-points, bands at 1 k-point): 2.1 min on 16 vCPUs (Intel Xeon).", "Our DFT code, r²SCAN DFPT Γ-point phonons, permittivity and Born charges with their ground state (12 atoms, 48 k-points, 256-point k-mesh for the field's response in a reduced basis): 13 min on 16 vCPUs (Intel Xeon).", "pydefect, finite-size charge corrections, 5 runs: 2 to 3 s each on 4 vCPUs (AMD EPYC), summing to 14 s.", "Its runs, timed or not, include those on the perfect crystal, and the semilocal search for the defect's structures."]}}